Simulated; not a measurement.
{"formula": "MgZnPtO4", "space_group": "Imma", "property": "large polarons", "method": {"name": "r²SCAN, by Fröhlich's model and Feynman's solution of it, from the band masses, the Born charges and the vibrations at Γ", "program": "dft", "known_error": "In our tests on six simple semiconductors and halides, the electrons' coupling lay within 20% of the value that follows from measurements in five (listed by Devreese, arXiv:cond-mat/0004497) and was half of it in CuCl (whose measured phonon we took from memory), and holes, edges of d or f bands and compounds of Pb, Bi or Po weren't tested."}, "notes": ["Spin–orbit coupling is left out. Where an edge is made of the levels of Pt, other than s levels, it can change that carrier's mass severalfold, and the other values change with the mass.", "Masses are in electron masses, at the polar phonons' energy from each band edge, and α is the Fröhlich coupling. The model leaves out short-range forces, which can trap a carrier whatever its α.", "Here k is in the reciprocal vectors of the cell that is given.", "The remaining notes are on the crystal's structure and ground state.", "The gap of an oxide of Zn, Cd, In or tetravalent Sn in r²SCAN is often half the real one."], "caution": "Some of these results are doubtful; see the notes after them.", "structure": {"cell": {"a": 5.913, "b": 6.125, "c": 8.488}, "sites": [["Mg", "4c", 0.25, 0.25, 0.25], ["Zn", "4e", 0, 0.25, 0.6479], ["Pt", "4a", 0, 0, 0], ["O", "8h", 0, 0.0215, 0.2384], ["O", "8i", 0.2263, 0.25, 0.0025]], "relaxed_in": "r²SCAN", "starting_structure": "a calculated one from the Alexandria database"}, "values": {"electron_frohlich_coupling": 1.13, "electron_polaron_binding_meV": 63, "electron_polaron_mass_m_e": 0.59, "hole_frohlich_coupling": 2.15, "hole_polaron_binding_meV": 123, "hole_polaron_mass_m_e": 2.7, "mean_longitudinal_polar_phonon_meV": 55}, "ground_state": {"method": "r²SCAN", "program": "dft", "energy_above_hull_meV_per_atom": 0, "magnetic_order": "none"}, "notes_on_the_results": {"notes": ["ε∞ is 4.88 and ε₀ is 9.44, and 1/ε∞ − 1/ε₀, as a mean over directions, is 0.0999. The longitudinal polar modes that screen most lie between 21 and 85 meV. One mean stands for them only roughly.", "Electrons, at the zone-boundary point k = (0, 0, 1): the conductivity mass is 0.48, and α uses ⟨√m⟩² = 0.48. Summed over the polar modes, α is 1.13, and with a mean phonon of 55 meV the length √(ħ/2mω) is 11.9 Å. The polaron is bound by 63.4 meV, and its mass is 0.59.", "Holes, at the zone-boundary point k = (0, 0, 1): the conductivity mass is 1.7, and α uses ⟨√m⟩² = 1.8. Summed over the polar modes, α is 2.15, and with a mean phonon of 55 meV the length √(ħ/2mω) is 6.2 Å. The polaron is bound by 123 meV, and its mass is 2.7.", "With so narrow a calculated gap, ε∞ and a light band's mass can be far off, and the polarons' values with them."]}, "run_times": {"this_property": ["r²SCAN DFPT Γ-point phonons, permittivity and Born charges with their ground state (14 atoms, 144 k-points, further k-points of its own for the field's response): 63 s on 16 vCPUs (AMD EPYC).", "r²SCAN single point with band energies, 3 runs (14 atoms, 4×4×4 k-mesh): from 8 s (bands at 16 k-points) to 12 s (bands at 30 k-points) on 4 vCPUs (AMD EPYC), summing to 32 s.", "Together these used 19 vCPU-minutes."]}}